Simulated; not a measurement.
{"subject": "A step of wet etching: the Si–O bond of Si(OH)₂F–OSiH₃, attacked in water by H₃PO₄ with H₃O⁺, with 3 further water molecules", "context": "The cluster is a free molecule that stands for one site of SiO₂, with no lattice to hold it. The etchant is met in hot phosphoric acid. Clusters and etchants are crossed systematically, so this needn't be a workable etch, and one step's rate isn't a film's etch rate.", "cluster_smiles": "O[Si:1](O)(F)[O:2][SiH3]", "etchant_smiles": "[OH:3]P(O)(O)=O.[OH3+]", "numbered_atoms": "1 is the centre, 2 leaves it, and 3 or an atom like it attacks. Protons on N, O, S and halogens are free to move, so the names are of the starting forms.", "total_charge": 1, "method": {"search": "A learned potential (OrbMol-v2), with a correction for the solvent that we fitted to DFT, searched at random for the complexes, intermediates and saddles, with protons passing directly or by way of the other molecules. It kept only paths on which the named etchant breaks the named bond, though a water may bind the centre too, and which leave the cluster's other bonds whole. So an attack by another of the molecules, on another bond or on a capping group may be faster. Most of that search ran on a quicker network that we taught to copy the potential, which then refined the lowest. All structures are closed shells, so no path by way of radicals, or of the solid's own electrons and holes, was searched.", "structures_and_vibrations": "B3LYP-D4 in PySCF, in a C-PCM continuum of water with SMD's radii (but at least 2 Å for metals), then converged the lowest candidates, followed each saddle downhill to both its ends by relaxations in short steps, and gave the vibrations, by differences of its forces. Its basis is def2-SVP on H to F, and def2-TZVP on heavier atoms without the main groups' f functions, with diffuse functions on N, chalcogens and halogens. Every structure, vibration and energy here is from DFT or beyond. ", "energies": "Final energies are single points by PySCF, in the def2-TZVPD basis with density fitting, in SMD's continuum of water at 25 °C, with SMD18's radii for Br and I and at least 2 Å for each metal. Elements past Kr have def2's scalar-relativistic core potentials, and there is no other relativity, no spin–orbit coupling and no counterpoise correction. The second continuum is C-PCM, with 1.2 times the van der Waals radii (1.32 Å for H, and at least 2.4 Å for metals) and no surface tensions. The values in a vacuum are on the same structures. There most ions with two or more negative charges don't bind their last electrons, which only the basis holds in. CCSD(T) is a composite estimate of its basis limit in a vacuum, with ωB97M-V's solvation energy added: Hartree–Fock in quadruple zeta, MP2's correlation extrapolated from triple and quadruple zeta (both by PySCF), and Psi4's DLPNO-CCSD(T) less its local MP2 in triple zeta, with its normal cut-offs, but for a tight one on pairs and looser ones on triples. The bases are jun-cc-pV(n+d)Z for H, B to F and Al to Cl, cc-pwCVnZ for the d block, and aug-cc-pwCVnZ less its highest diffuse shell for the heavier p block, with core potentials from Cu on. The d block's outer cores and the heavier p block's d shells are correlated, and other cores are frozen. On 14 small reactions of ours, the local approximation was 0.014 eV (0.6% of their mean size) from canonical CCSD(T) on average, and at most 0.04 eV (3%), and bound every complex a little too weakly.", "charges_and_bond_orders": "Charges, Wiberg's bond orders (both in intrinsic atomic orbitals) and frontier levels are ωB97M-V's in SMD. Atoms are numbered by their lines in that point's own structure, and angles are in degrees.", "free_energies": "A free energy adds to each method's energy the zero-point and thermal terms of a rigid rotor and harmonic oscillator, with Grimme's free-rotor entropy for soft modes, at 1 mol/L. Each state is the lowest arrangement that was found for it, with no symmetry number or entropy of conformers, so values are for one bond. Changes of conformer and of hydrogen bonds, the moves of protons away from an intermediate's centre or within the reactants' and products' complexes, and a metal's uptake of water are all taken to be fast.", "barriers_and_rates": "The barrier is the largest rise in free energy along the path, from the separate reactants, their complex, or any intermediate that is reached before that rise's top. B3LYP-D4, with estimated thermal terms, judges which minima off the path are so reached. But where such a minimum seemed deep enough to raise the barrier, and its way in lay within about 30 kJ/mol of that top, ωB97M-V at 25 °C settles it for all methods. Every method's barrier is along the path that is lowest by ωB97M-V, which needn't be its own lowest. Rates are Eyring's, with no tunnelling or recrossing. The continuum is that of pure water at 25 °C at every temperature, which is a rough stand-in for a hot or concentrated bath, and its own entropy is counted in the energy. Bringing molecules together costs a gas's entropy here, so a barrier from the separate reactants probably grows too fast with temperature, by roughly 15 kJ/mol in 100 K, and these rates give no reliable activation energy."}, "known_errors": "These calculations missed their check against measurements, in every method. On 31 measured rates of molecules in water, ωB97M-V's barriers are 13 kJ/mol (17%) off on average, which is over a hundredfold in rate. It orders 49 of 53 clearly different pairs of molecules' rates rightly, but its differences are about as far off as the measured ones are large. Against 19 etch rates of Si, Ge and their compounds, each taken as one site's barrier, it's 27 kJ/mol (30%) off, and orders only 16 of 21 clear pairs rightly, so it doesn't predict selectivities. Its 22 activation energies are 30 kJ/mol (51%) too low on average. No molecule tested an oxidation, fluoride's attack on Si, or any bond of Si or Ge but Si–O, and nothing tested HfO₂, ZrO₂, a low-k film or any III–V compound but AlN. For Si–O bonds, ωB97M-V's barriers are 13 kJ/mol (19%) too high on average for four methylsiloxanes with H₃O⁺ and OH⁻, but 30 (30%) too low against six etch rates of silica. In our own tests, three new searches in place of the one, with an earlier and less thorough way of following them up, moved 102 barriers by 4 kJ/mol (6%) on average, 13 of them by over 10, and by at most 26. Converging and vibrating the structures again in a triple-zeta basis on every atom moved 21 smaller cases' barriers by 1.2 kJ/mol (1.4%) on average, and by at most 4. The forces leave out the grid's response. Adding it, on a finer grid, moved 34 structures' free energies by 0.3 kJ/mol on average (0.4% of a typical barrier), and by at most 3.", "separate_reactants": {"about": "The zero of every level is the cluster alone at 1 mol/L, and the etchant together with its waters at 1 mol/L, each in the continuum. That leaves out the coming together of H₃PO₄ and H₃O⁺ from a dilute bath, whose free energy is +10 kJ/mol by ωB97M-V at 1 mol/L, from three waters round each. The etchant's waters are arranged as in a further search, for forms with fewer hydrogen bonds, whose softer vibrations lower the free energy. ", "cluster": {"centre": "Si2", "centre's_charge": 2.03, "centre's_neighbours": [{"atoms": "Si2–O5", "group": "O(Si), which leaves", "length_ang": 1.601, "bond_order": 0.75, "charge": -1.02, "hydrogen_bonds_accepted": 0}, {"atoms": "Si2–O1", "group": "OH", "length_ang": 1.622, "bond_order": 0.77, "charge": -0.91, "hydrogen_bonds_accepted": 0, "angle_from_the_leaving_atom": 113}, {"atoms": "Si2–O3", "group": "OH", "length_ang": 1.62, "bond_order": 0.77, "charge": -0.91, "hydrogen_bonds_accepted": 0, "angle_from_the_leaving_atom": 109}, {"atoms": "Si2–F4", "group": "F", "length_ang": 1.611, "bond_order": 0.62, "charge": -0.59, "hydrogen_bonds_accepted": 0, "angle_from_the_leaving_atom": 107}], "highest_filled_eV": -11.373, "lowest_empty_eV": 0.613, "imaginary_modes_counted_as_real_per_cm": ["38i"]}, "etchant_with_its_waters": {"molecules": "H₄PO₄⁺ + 4 H₂O", "highest_filled_eV": -12.009, "imaginary_modes_counted_as_real_per_cm": ["22i"]}}, "mechanism": "associative: the centre takes a new group, and the bond breaks afterwards", "lowest_path_found": [{"point": "the reactants' complex", "molecules": "Si₂H₅O₃F + H₄PO₄⁺ + 4 H₂O", "free_energy_at_25_C_kJ_per_mol": {"ωB97M-V": 29.2, "PBE0-D3(BJ)": 19.6, "r²SCAN-D4": 20.7, "LC-ωPBE-D3(BJ)": 29.0, "ωB97M-V in C-PCM": 32.3}, "energy_without_thermal_terms_by_ωB97M-V_kJ_per_mol": -56.3, "centre": "Si2", "centre's_charge": 2.02, "centre's_neighbours": [{"atoms": "Si2–O5", "group": "O(Si), which leaves", "length_ang": 1.594, "bond_order": 0.77, "charge": -1.02, "hydrogen_bonds_accepted": 0}, {"atoms": "Si2–O1", "group": "OH", "length_ang": 1.629, "bond_order": 0.74, "charge": -0.88, "hydrogen_bonds_accepted": 1, "angle_from_the_leaving_atom": 109}, {"atoms": "Si2–O3", "group": "OH", "length_ang": 1.625, "bond_order": 0.75, "charge": -0.88, "hydrogen_bonds_accepted": 1, "angle_from_the_leaving_atom": 114}, {"atoms": "Si2–F4", "group": "F", "length_ang": 1.604, "bond_order": 0.64, "charge": -0.58, "hydrogen_bonds_accepted": 0, "angle_from_the_leaving_atom": 108}]}, {"point": "saddle 1", "what": "Between the two ends of its descents, Si2–O11 forms.", "unstable_mode_per_cm": "133i", "that_mode_mostly_changes": ["Si2–O11"], "free_energy_at_25_C_kJ_per_mol": {"ωB97M-V": 53.3, "PBE0-D3(BJ)": 54.5, "r²SCAN-D4": 53.0, "LC-ωPBE-D3(BJ)": 57.8, "ωB97M-V in C-PCM": 71.8}, "energy_without_thermal_terms_by_ωB97M-V_kJ_per_mol": -47.5, "centre": "Si2", "centre's_charge": 1.96, "centre's_neighbours": [{"atoms": "Si2–O5", "group": "O(Si), which leaves", "length_ang": 1.621, "bond_order": 0.74, "charge": -1.01, "hydrogen_bonds_accepted": 0}, {"atoms": "Si2–O1", "group": "OH", "length_ang": 1.66, "bond_order": 0.69, "charge": -0.85, "hydrogen_bonds_accepted": 1, "angle_from_the_leaving_atom": 118}, {"atoms": "Si2–O3", "group": "OH", "length_ang": 1.643, "bond_order": 0.74, "charge": -0.89, "hydrogen_bonds_accepted": 1, "angle_from_the_leaving_atom": 118}, {"atoms": "Si2–F4", "group": "F", "length_ang": 1.645, "bond_order": 0.57, "charge": -0.62, "hydrogen_bonds_accepted": 0, "angle_from_the_leaving_atom": 98}, {"atoms": "Si2–O11", "group": "O(P)", "length_ang": 2.24, "bond_order": 0.22, "charge": -1.0, "hydrogen_bonds_accepted": 0, "angle_from_the_leaving_atom": 82}]}, {"point": "intermediate 1", "what": "an adduct", "molecules": "Si₂H₈PO₇F + H₃O⁺ + 3 H₂O", "free_energy_at_25_C_kJ_per_mol": {"ωB97M-V": 37.1, "PBE0-D3(BJ)": 34.7, "r²SCAN-D4": 32.0, "LC-ωPBE-D3(BJ)": 37.7, "ωB97M-V in C-PCM": 49.3}, "energy_without_thermal_terms_by_ωB97M-V_kJ_per_mol": -61.9, "centre": "Si2", "centre's_charge": 1.93, "centre's_neighbours": [{"atoms": "Si2–O5", "group": "O(Si), which leaves", "length_ang": 1.649, "bond_order": 0.69, "charge": -1.02, "hydrogen_bonds_accepted": 0}, {"atoms": "Si2–O1", "group": "OH", "length_ang": 1.685, "bond_order": 0.66, "charge": -0.84, "hydrogen_bonds_accepted": 1, "angle_from_the_leaving_atom": 120}, {"atoms": "Si2–O3", "group": "OH", "length_ang": 1.674, "bond_order": 0.69, "charge": -0.87, "hydrogen_bonds_accepted": 1, "angle_from_the_leaving_atom": 119}, {"atoms": "Si2–F4", "group": "F", "length_ang": 1.711, "bond_order": 0.5, "charge": -0.64, "hydrogen_bonds_accepted": 0, "angle_from_the_leaving_atom": 93}, {"atoms": "Si2–O11", "group": "O(P)", "length_ang": 1.818, "bond_order": 0.45, "charge": -0.97, "hydrogen_bonds_accepted": 0, "angle_from_the_leaving_atom": 91}]}, {"point": "saddle 2", "what": "Between the two ends of its descents, H21 moves from O13 to O7 and H23 moves from O10 to O5.", "unstable_mode_per_cm": "742i", "that_mode_mostly_changes": ["O5–H23", "O10–H23"], "free_energy_at_25_C_kJ_per_mol": {"ωB97M-V": 74.0, "PBE0-D3(BJ)": 63.1, "r²SCAN-D4": 59.2, "LC-ωPBE-D3(BJ)": 68.7, "ωB97M-V in C-PCM": 87.1}, "energy_without_thermal_terms_by_ωB97M-V_kJ_per_mol": -19.9, "note": "By ωB97M-V, with the thermal terms, it lies under a neighbouring minimum, and so is no barrier from that side.", "centre": "Si2", "centre's_charge": 1.93, "centre's_neighbours": [{"atoms": "Si2–O5", "group": "O(Si), which leaves", "length_ang": 1.822, "bond_order": 0.46, "charge": -0.92, "hydrogen_bonds_accepted": 1}, {"atoms": "Si2–O1", "group": "OH", "length_ang": 1.666, "bond_order": 0.71, "charge": -0.88, "hydrogen_bonds_accepted": 1, "angle_from_the_leaving_atom": 87}, {"atoms": "Si2–O3", "group": "OH", "length_ang": 1.68, "bond_order": 0.68, "charge": -0.83, "hydrogen_bonds_accepted": 1, "angle_from_the_leaving_atom": 87}, {"atoms": "Si2–F4", "group": "F", "length_ang": 1.682, "bond_order": 0.54, "charge": -0.63, "hydrogen_bonds_accepted": 0, "angle_from_the_leaving_atom": 179}, {"atoms": "Si2–O11", "group": "O(P)", "length_ang": 1.698, "bond_order": 0.6, "charge": -0.96, "hydrogen_bonds_accepted": 0, "angle_from_the_leaving_atom": 90}], "other_changing_bonds": [{"atoms": "O5–H23", "length_ang": 1.213, "bond_order": 0.4}, {"atoms": "O7–H21", "length_ang": 1.064, "bond_order": 0.59}, {"atoms": "O10–H23", "length_ang": 1.2, "bond_order": 0.42}, {"atoms": "O13–H21", "length_ang": 1.43, "bond_order": 0.24}]}, {"point": "intermediate 2", "what": "an adduct", "molecules": "Si₂H₈PO₇F + H₃O⁺ + 3 H₂O", "free_energy_at_25_C_kJ_per_mol": {"ωB97M-V": 79.0, "PBE0-D3(BJ)": 72.5, "r²SCAN-D4": 69.9, "LC-ωPBE-D3(BJ)": 77.2, "ωB97M-V in C-PCM": 89.9}, "energy_without_thermal_terms_by_ωB97M-V_kJ_per_mol": -24.2, "centre": "Si2", "centre's_charge": 1.94, "centre's_neighbours": [{"atoms": "Si2–O5", "group": "OH(Si), which leaves", "length_ang": 1.755, "bond_order": 0.52, "charge": -0.85, "hydrogen_bonds_accepted": 0}, {"atoms": "Si2–O1", "group": "OH", "length_ang": 1.661, "bond_order": 0.73, "charge": -0.86, "hydrogen_bonds_accepted": 1, "angle_from_the_leaving_atom": 120}, {"atoms": "Si2–O3", "group": "OH", "length_ang": 1.672, "bond_order": 0.69, "charge": -0.85, "hydrogen_bonds_accepted": 1, "angle_from_the_leaving_atom": 115}, {"atoms": "Si2–F4", "group": "F", "length_ang": 1.707, "bond_order": 0.5, "charge": -0.62, "hydrogen_bonds_accepted": 0, "angle_from_the_leaving_atom": 86}, {"atoms": "Si2–O11", "group": "O(P)", "length_ang": 1.72, "bond_order": 0.54, "charge": -0.98, "hydrogen_bonds_accepted": 0, "angle_from_the_leaving_atom": 88}]}, {"point": "saddle 3", "what": "Between the two ends of its descents, Si2–O5 breaks.", "unstable_mode_per_cm": "122i", "that_mode_mostly_changes": ["Si2–O5"], "free_energy_at_25_C_kJ_per_mol": {"ωB97M-V": 73.5, "PBE0-D3(BJ)": 71.6, "r²SCAN-D4": 70.0, "LC-ωPBE-D3(BJ)": 77.0, "ωB97M-V in C-PCM": 84.4}, "energy_without_thermal_terms_by_ωB97M-V_kJ_per_mol": -26.3, "note": "By ωB97M-V, with the thermal terms, it lies under a neighbouring minimum, and so is no barrier from that side.", "centre": "Si2", "centre's_charge": 1.97, "centre's_neighbours": [{"atoms": "Si2–O5", "group": "OH(Si), which leaves", "length_ang": 2.265, "bond_order": 0.2, "charge": -0.86, "hydrogen_bonds_accepted": 0}, {"atoms": "Si2–O1", "group": "OH", "length_ang": 1.632, "bond_order": 0.76, "charge": -0.89, "hydrogen_bonds_accepted": 0, "angle_from_the_leaving_atom": 78}, {"atoms": "Si2–O3", "group": "OH", "length_ang": 1.629, "bond_order": 0.76, "charge": -0.88, "hydrogen_bonds_accepted": 1, "angle_from_the_leaving_atom": 84}, {"atoms": "Si2–F4", "group": "F", "length_ang": 1.635, "bond_order": 0.58, "charge": -0.61, "hydrogen_bonds_accepted": 0, "angle_from_the_leaving_atom": 179}, {"atoms": "Si2–O11", "group": "O(P)", "length_ang": 1.659, "bond_order": 0.64, "charge": -0.97, "hydrogen_bonds_accepted": 0, "angle_from_the_leaving_atom": 84}]}, {"point": "the products' complex", "molecules": "SiH₄PO₆F + SiH₄O + H₃O⁺ + 3 H₂O", "free_energy_at_25_C_kJ_per_mol": {"ωB97M-V": 44.2, "PBE0-D3(BJ)": 33.6, "r²SCAN-D4": 36.2, "LC-ωPBE-D3(BJ)": 45.6, "ωB97M-V in C-PCM": 58.7}, "energy_without_thermal_terms_by_ωB97M-V_kJ_per_mol": -49.8, "centre": "Si2", "centre's_charge": 2.02, "centre's_neighbours": [{"atoms": "Si2–O5", "group": "OH(Si), which leaves", "length_ang": 3.695, "bond_order": 0, "charge": -0.86, "hydrogen_bonds_accepted": 2}, {"atoms": "Si2–O1", "group": "OH", "length_ang": 1.608, "bond_order": 0.81, "charge": -0.92, "hydrogen_bonds_accepted": 0}, {"atoms": "Si2–O3", "group": "OH", "length_ang": 1.605, "bond_order": 0.82, "charge": -0.93, "hydrogen_bonds_accepted": 0}, {"atoms": "Si2–F4", "group": "F", "length_ang": 1.599, "bond_order": 0.64, "charge": -0.58, "hydrogen_bonds_accepted": 0}, {"atoms": "Si2–O11", "group": "O(P)", "length_ang": 1.655, "bond_order": 0.64, "charge": -0.97, "hydrogen_bonds_accepted": 0}]}], "barrier": {"at_25_C_kJ_per_mol": {"ωB97M-V": 79.0, "PBE0-D3(BJ)": 72.5, "r²SCAN-D4": 70.0, "LC-ωPBE-D3(BJ)": 77.2, "ωB97M-V in C-PCM": 89.9}, "range_over_the_methods_kJ_per_mol": 19.9, "that_range_as_percent_of_ωB97M-V's_barrier": 25, "by_ωB97M-V_it_runs": "from the separate reactants to intermediate 2", "its_parts_by_ωB97M-V_kJ_per_mol": {"energy_in_a_vacuum": 28.7, "the_continuum": -52.9, "zero_point_energy": 28.5, "thermal_enthalpy": -12.7, "minus_T_times_entropy": 87.5}, "the_same_rise_by_the_structures'_B3LYP-D4_kJ_per_mol": 64.5}, "rates": [{"celsius": 25, "barrier_by_ωB97M-V_kJ_per_mol": 79.0, "log10_of_the_rate_per_second_with_1_mol_per_L_of_etchant_with_its_parts_together": {"ωB97M-V": -1.1, "PBE0-D3(BJ)": 0.1, "r²SCAN-D4": 0.5, "LC-ωPBE-D3(BJ)": -0.7, "ωB97M-V in C-PCM": -3.0}}, {"celsius": 80, "barrier_by_ωB97M-V_kJ_per_mol": 93.8, "log10_of_the_rate_per_second_with_1_mol_per_L_of_etchant_with_its_parts_together": {"ωB97M-V": -1.0, "PBE0-D3(BJ)": 0.0, "r²SCAN-D4": 0.3, "LC-ωPBE-D3(BJ)": -0.7, "ωB97M-V in C-PCM": -2.6}}, {"celsius": 160, "barrier_by_ωB97M-V_kJ_per_mol": 115.0, "log10_of_the_rate_per_second_with_1_mol_per_L_of_etchant_with_its_parts_together": {"ωB97M-V": -0.9, "PBE0-D3(BJ)": -0.1, "r²SCAN-D4": 0.2, "LC-ωPBE-D3(BJ)": -0.7, "ωB97M-V in C-PCM": -2.2}}], "another_path": {"mechanism": "associative: the centre takes a new group, and the bond breaks afterwards", "points": ["the reactants' complex", {"point": "saddle 4", "what": "Between the two ends of its descents, Si2–O11 forms, H22 moves from O9 to O12 and H30 moves from O14 to O3.", "unstable_mode_per_cm": "128i", "that_mode_mostly_changes": ["Si2–O11"], "free_energy_at_25_C_kJ_per_mol": {"ωB97M-V": 67.4, "PBE0-D3(BJ)": 69.6, "r²SCAN-D4": 66.3, "LC-ωPBE-D3(BJ)": 71.7, "ωB97M-V in C-PCM": 84.1}, "energy_without_thermal_terms_by_ωB97M-V_kJ_per_mol": -22.9, "centre": "Si2", "centre's_charge": 1.97, "centre's_neighbours": [{"atoms": "Si2–O5", "group": "O(Si), which leaves", "length_ang": 1.617, "bond_order": 0.74, "charge": -1.01, "hydrogen_bonds_accepted": 0}, {"atoms": "Si2–O1", "group": "OH", "length_ang": 1.648, "bond_order": 0.72, "charge": -0.87, "hydrogen_bonds_accepted": 1, "angle_from_the_leaving_atom": 117}, {"atoms": "Si2–O3", "group": "OH", "length_ang": 1.644, "bond_order": 0.71, "charge": -0.85, "hydrogen_bonds_accepted": 1, "angle_from_the_leaving_atom": 118}, {"atoms": "Si2–F4", "group": "F", "length_ang": 1.639, "bond_order": 0.58, "charge": -0.61, "hydrogen_bonds_accepted": 0, "angle_from_the_leaving_atom": 100}, {"atoms": "Si2–O11", "group": "O(P)", "length_ang": 2.327, "bond_order": 0.18, "charge": -0.99, "hydrogen_bonds_accepted": 0, "angle_from_the_leaving_atom": 80}], "other_changing_bonds": [{"atoms": "O3–H30", "length_ang": 1.433, "bond_order": 0.23}, {"atoms": "O9–H22", "length_ang": 1.039, "bond_order": 0.63}, {"atoms": "O12–H22", "length_ang": 1.495, "bond_order": 0.2}, {"atoms": "O14–H30", "length_ang": 1.058, "bond_order": 0.59}]}, {"point": "intermediate 3", "what": "an adduct", "molecules": "Si₂H₉PO₇F⁺ + 4 H₂O", "free_energy_at_25_C_kJ_per_mol": {"ωB97M-V": 47.9, "PBE0-D3(BJ)": 43.9, "r²SCAN-D4": 40.1, "LC-ωPBE-D3(BJ)": 47.0, "ωB97M-V in C-PCM": 55.9}, "energy_without_thermal_terms_by_ωB97M-V_kJ_per_mol": -46.5, "centre": "Si2", "centre's_charge": 1.95, "centre's_neighbours": [{"atoms": "Si2–O5", "group": "O(Si), which leaves", "length_ang": 1.639, "bond_order": 0.71, "charge": -1.02, "hydrogen_bonds_accepted": 0}, {"atoms": "Si2–O1", "group": "OH", "length_ang": 1.664, "bond_order": 0.72, "charge": -0.87, "hydrogen_bonds_accepted": 1, "angle_from_the_leaving_atom": 120}, {"atoms": "Si2–O3", "group": "OH₂", "length_ang": 1.743, "bond_order": 0.54, "charge": -0.71, "hydrogen_bonds_accepted": 0, "angle_from_the_leaving_atom": 118}, {"atoms": "Si2–F4", "group": "F", "length_ang": 1.694, "bond_order": 0.52, "charge": -0.63, "hydrogen_bonds_accepted": 0, "angle_from_the_leaving_atom": 95}, {"atoms": "Si2–O11", "group": "O(P)", "length_ang": 1.776, "bond_order": 0.49, "charge": -0.97, "hydrogen_bonds_accepted": 0, "angle_from_the_leaving_atom": 93}]}, {"point": "saddle 5", "what": "Between the two ends of its descents, H17 moves from O3 to O15 and H23 moves from O10 to O5.", "unstable_mode_per_cm": "714i", "that_mode_mostly_changes": ["O10–H23", "O5–H23"], "free_energy_at_25_C_kJ_per_mol": {"ωB97M-V": 85.0, "PBE0-D3(BJ)": 74.7, "r²SCAN-D4": 70.4, "LC-ωPBE-D3(BJ)": 81.0, "ωB97M-V in C-PCM": 102.4}, "energy_without_thermal_terms_by_ωB97M-V_kJ_per_mol": -11.3, "centre": "Si2", "centre's_charge": 1.94, "centre's_neighbours": [{"atoms": "Si2–O5", "group": "OH(Si), which leaves", "length_ang": 1.834, "bond_order": 0.44, "charge": -0.92, "hydrogen_bonds_accepted": 0}, {"atoms": "Si2–O1", "group": "OH", "length_ang": 1.654, "bond_order": 0.74, "charge": -0.89, "hydrogen_bonds_accepted": 0, "angle_from_the_leaving_atom": 87}, {"atoms": "Si2–O3", "group": "OH", "length_ang": 1.68, "bond_order": 0.65, "charge": -0.83, "hydrogen_bonds_accepted": 1, "angle_from_the_leaving_atom": 88}, {"atoms": "Si2–F4", "group": "F", "length_ang": 1.687, "bond_order": 0.53, "charge": -0.64, "hydrogen_bonds_accepted": 0, "angle_from_the_leaving_atom": 179}, {"atoms": "Si2–O11", "group": "O(P)", "length_ang": 1.694, "bond_order": 0.61, "charge": -0.97, "hydrogen_bonds_accepted": 0, "angle_from_the_leaving_atom": 89}], "other_changing_bonds": [{"atoms": "O3–H17", "length_ang": 1.391, "bond_order": 0.26}, {"atoms": "O5–H23", "length_ang": 1.2, "bond_order": 0.41}, {"atoms": "O10–H23", "length_ang": 1.215, "bond_order": 0.41}, {"atoms": "O15–H17", "length_ang": 1.075, "bond_order": 0.57}]}, "intermediate 2", "saddle 3", "the products' complex"], "barrier_at_25_C_kJ_per_mol": {"ωB97M-V": 85.0, "PBE0-D3(BJ)": 74.7, "r²SCAN-D4": 70.4, "LC-ωPBE-D3(BJ)": 81.0, "ωB97M-V in C-PCM": 102.4}}, "net_reaction": {"about": "That bond's reaction with the neutral reagent, between separate molecules in the continuum with no explicit water, each at 1 mol/L but for water, which is pure. Against eight measured equilibria, ωB97M-V's net reactions are 28 kJ/mol (109%) too favourable for the four in which HF replaces a borate's OH, and 6 (47%) off on average for the rest.", "smiles": "O=P(O)(O)O + O[Si](O)(F)O[SiH3] >> O=P(O)(O)O[Si](O)(O)F + O[SiH3]", "free_energy_at_25_C_kJ_per_mol": {"ωB97M-V": 17.0, "PBE0-D3(BJ)": 16.9, "r²SCAN-D4": 16.9, "LC-ωPBE-D3(BJ)": 16.7, "CCSD(T)": 17.7, "ωB97M-V in C-PCM": 18.8}, "energy_without_thermal_terms_by_ωB97M-V_kJ_per_mol": 13.4}, "other_saddles_or_held_points": {"about": "These are the structures' own B3LYP-D4 energies, with no thermal terms, above the reactants' complex. None is on the paths above.", "list": [{"between": ["intermediate 3", "intermediate 1"], "is_a_saddle": true, "energy_kJ_per_mol": 20.6, "changing_bonds_ang": ["O–H 1.18", "O–H 1.23"]}, {"between": ["intermediate 2", "an adduct"], "is_a_saddle": true, "energy_kJ_per_mol": 50.5, "changing_bonds_ang": ["O–H 1.13", "O–H 1.29"]}, {"between": ["the products' complex", "intermediate 1"], "is_a_saddle": true, "energy_kJ_per_mol": 54.5, "changing_bonds_ang": ["Si–O 1.86", "O–H 1.21", "O–H 1.41", "O–H 1.20", "O–H 1.07"]}, {"between": ["intermediate 3", "an adduct"], "is_a_saddle": true, "energy_kJ_per_mol": 59.4, "changing_bonds_ang": ["O–H 1.23", "O–H 1.19"]}]}, "starts_in_the_search": 9383, "series": ["Si–OSiH₃, with OH or F on the centre, in which what changes is the number of F groups on the centre", "Si(OH)₂F–OSiH₃ with each etchant"], "structures_ang": {"the separate cluster": ["O -0.941 -0.602 2.108", "Si -0.196 0.343 1.020", "O 1.367 0.497 1.417", "F -0.907 1.789 1.046", "O -0.298 -0.211 -0.478", "Si 0.208 -0.415 -2.037", "H -1.900 -0.738 2.070", "H 1.624 0.772 2.311", "H -0.472 0.583 -2.893", "H -0.159 -1.785 -2.459", "H 1.676 -0.231 -2.105"], "the reactants' complex": ["O 2.548 -1.714 0.863", "Si 2.452 -0.137 0.470", "O 1.304 0.561 1.384", "F 3.847 0.582 0.801", "O 2.205 -0.007 -1.100", "Si 1.684 -0.449 -2.604", "O -3.168 -0.891 0.585", "P -1.654 -1.151 0.459", "O -1.504 -2.661 0.266", "O -1.014 -0.424 -0.750", "O -0.970 -0.650 1.768", "O 0.754 -3.657 0.005", "O -1.292 2.104 -0.730", "O -3.719 1.572 0.516", "O 0.598 3.071 0.990", "H 1.430 -2.999 0.292", "H 1.082 1.533 1.274", "H 2.855 -0.409 -3.510", "H 0.665 0.520 -3.059", "H 1.129 -1.819 -2.560", "H -3.456 0.117 0.571", "H -0.527 -3.083 0.172", "H -1.083 0.607 -0.770", "H 0.263 3.540 1.772", "H 0.864 -4.421 0.593", "H -0.614 2.542 -0.157", "H -2.932 1.928 0.039", "H -1.241 2.534 -1.598", "H -4.484 1.783 -0.043", "H -0.075 -0.189 1.664", "H 1.296 3.640 0.625", "H 2.760 -1.977 1.774"], "saddle 1": ["O 2.266 0.396 -0.323", "Si 1.569 1.123 0.996", "O 0.473 2.321 0.749", "F 2.830 2.096 1.402", "O 1.488 0.285 2.382", "Si 0.835 -1.075 3.056", "O -1.700 1.119 -0.924", "P -1.499 -0.133 0.016", "O -2.478 0.124 1.195", "O -2.079 -1.405 -0.678", "O -0.061 -0.291 0.395", "O -0.175 -2.886 -1.735", "O -1.735 2.123 2.632", "O 1.276 -0.792 -2.373", "O -0.462 0.949 -3.262", "H 3.170 0.688 -0.527", "H -0.223 2.199 0.080", "H 1.496 -1.225 4.374", "H 1.122 -2.271 2.233", "H -0.621 -0.928 3.265", "H -1.247 1.079 -1.820", "H -2.217 0.905 1.811", "H 0.759 -1.624 -2.124", "H -1.473 1.865 3.530", "H 0.236 -3.487 -1.090", "H -0.422 -3.442 -2.494", "H -0.902 2.375 2.183", "H -1.394 -2.015 -1.093", "H 0.618 -0.136 -2.776", "H 1.639 -0.361 -1.521", "H -0.059 1.778 -3.571", "H -1.031 0.645 -3.990"], "intermediate 1": ["O 2.071 -0.639 0.126", "Si 1.163 0.247 1.234", "O 0.646 -0.435 2.673", "F 2.594 0.841 1.958", "O 0.622 1.753 0.836", "Si 1.114 3.313 1.017", "O -1.566 0.977 -1.224", "P -1.643 -0.097 -0.102", "O -2.573 0.538 0.949", "O -2.350 -1.379 -0.642", "O -0.289 -0.507 0.443", "O -0.736 -3.203 -1.629", "O -1.984 -0.106 3.300", "O 1.269 -1.559 -2.086", "O 0.092 0.512 -3.202", "H 3.032 -0.541 0.204", "H 1.249 -0.280 3.416", "H 2.414 3.542 0.341", "H 1.237 3.669 2.452", "H 0.080 4.169 0.388", "H -0.949 0.796 -2.002", "H -2.385 0.281 1.953", "H 0.535 -2.231 -1.919", "H -1.007 -0.247 3.194", "H -0.539 -3.906 -0.986", "H -1.065 -3.658 -2.423", "H -2.077 0.636 3.918", "H -1.758 -2.095 -1.034", "H 0.848 -0.780 -2.569", "H 1.596 -1.204 -1.168", "H 0.695 1.259 -3.360", "H -0.338 0.335 -4.056"], "saddle 2": ["O -0.625 2.413 -1.613", "Si 0.112 0.923 -1.518", "O 1.768 0.638 -1.493", "F 0.054 0.680 -3.181", "O 0.220 1.184 0.282", "Si 0.628 2.587 1.110", "O -1.852 -2.561 -0.307", "P -1.707 -1.053 -0.097", "O -3.151 -0.496 -0.124", "O -0.947 -0.694 1.190", "O -0.908 -0.412 -1.274", "O 1.437 -2.092 1.509", "O 0.205 -3.958 -0.123", "O 3.049 -0.504 0.376", "O -3.202 2.052 -0.391", "H -0.794 2.731 -2.514", "H 2.164 0.438 -2.356", "H 1.674 3.297 0.347", "H 1.140 2.150 2.428", "H -0.565 3.443 1.290", "H -0.986 -3.173 -0.221", "H -3.217 0.535 -0.204", "H -0.308 0.277 0.891", "H 1.699 -2.345 2.409", "H 0.572 -1.627 1.590", "H 2.531 -0.010 -0.372", "H 0.033 -4.807 0.313", "H 0.782 -3.448 0.494", "H 3.369 0.159 1.016", "H 2.395 -1.148 0.873", "H -3.224 2.506 0.467", "H -2.348 2.316 -0.800"], "intermediate 2": ["O 0.108 0.400 2.776", "Si 0.842 0.166 1.305", "O 1.725 -1.192 0.890", "F 2.247 0.985 1.824", "O 0.730 1.401 0.063", "Si 1.769 2.766 -0.124", "O -2.712 -0.453 -0.617", "P -1.788 -1.397 0.258", "O -2.645 -1.763 1.504", "O -1.387 -2.641 -0.475", "O -0.596 -0.526 0.662", "O 1.011 -2.531 -1.230", "O -2.528 0.005 3.336", "O 0.799 -0.761 -3.171", "O -0.757 1.003 -1.857", "H 0.651 0.843 3.446", "H 2.675 -1.149 1.084", "H 3.136 2.310 -0.428", "H 1.684 3.597 1.088", "H 1.170 3.452 -1.287", "H -2.174 0.135 -1.207", "H -2.684 -1.042 2.241", "H 1.640 -0.362 -3.451", "H -1.578 0.247 3.198", "H 1.005 -1.881 -2.002", "H 1.401 -2.039 -0.434", "H -3.034 0.809 3.135", "H 0.010 -2.661 -0.967", "H -0.940 1.806 -2.373", "H 0.422 -1.154 -3.977", "H 0.025 1.239 -0.766", "H -0.229 0.390 -2.442"], "saddle 3": ["O -0.266 2.389 -1.938", "Si 0.188 0.885 -1.496", "O 1.530 0.609 -0.615", "F 0.751 0.315 -2.921", "O -0.617 1.709 0.453", "Si -1.199 3.261 0.715", "O -1.921 -2.482 -0.757", "P -1.941 -1.006 -0.316", "O -3.416 -0.495 -0.515", "O -1.556 -0.729 1.102", "O -1.034 -0.224 -1.323", "O 0.757 -1.317 2.079", "O 0.232 -3.524 -1.448", "O 2.029 -2.045 -0.049", "O 1.900 1.025 2.106", "H -0.086 2.645 -2.856", "H 1.582 0.903 0.323", "H -0.104 4.210 0.432", "H -1.590 3.335 2.143", "H -2.377 3.540 -0.135", "H -1.000 -2.914 -1.061", "H -3.811 -0.661 -1.390", "H -0.965 0.969 1.004", "H 1.184 -0.407 2.216", "H -0.181 -1.135 1.723", "H 2.059 -1.127 -0.409", "H 0.957 -3.018 -1.001", "H 0.382 -3.415 -2.401", "H 2.949 -2.343 0.034", "H 1.278 -1.722 1.299", "H 2.824 1.030 2.404", "H 1.462 1.741 2.596"], "the products' complex": ["O 0.529 1.533 -2.111", "Si 0.649 -0.071 -2.110", "O 1.988 -0.657 -1.448", "F 0.598 -0.497 -3.650", "O -0.263 2.619 0.253", "Si -1.009 4.102 0.450", "O -2.296 -2.048 -0.026", "P -1.792 -0.617 -0.338", "O -3.001 0.138 -0.996", "O -1.325 0.186 0.827", "O -0.674 -0.791 -1.426", "O 0.960 -0.345 1.990", "O -0.523 -3.889 0.323", "O 1.744 -2.373 0.585", "O 2.193 1.724 1.189", "H 0.297 2.014 -1.276", "H 1.945 -1.344 -0.729", "H -0.088 5.091 -0.147", "H -1.215 4.382 1.891", "H -2.316 4.114 -0.250", "H -0.707 -4.432 1.108", "H -3.411 -0.288 -1.771", "H -0.738 1.804 0.560", "H 1.531 0.469 1.684", "H 0.041 -0.179 1.609", "H 0.985 -3.000 0.490", "H -1.601 -2.783 0.120", "H -0.504 -4.512 -0.423", "H 2.508 -2.896 0.874", "H 1.314 -1.169 1.507", "H 2.763 1.517 0.431", "H 1.418 2.198 0.810"], "saddle 4": ["O 1.334 -1.424 1.501", "Si 1.610 0.000 0.720", "O 0.646 1.274 1.107", "F 2.981 0.471 1.485", "O 2.150 -0.098 -0.801", "Si 1.631 -0.356 -2.353", "O -2.254 -1.349 1.156", "P -1.575 -1.450 -0.278", "O -1.411 -2.975 -0.493", "O -2.652 -1.046 -1.347", "O -0.347 -0.621 -0.377", "O 0.874 -3.800 0.218", "O -2.267 1.523 -1.942", "O -1.678 1.960 0.543", "O 1.547 3.302 2.495", "H 1.151 -2.999 0.726", "H 1.048 2.023 1.650", "H 2.833 -0.153 -3.199", "H 0.602 0.630 -2.754", "H 1.146 -1.739 -2.546", "H -2.358 -0.438 1.487", "H -0.498 -3.373 -0.196", "H -2.588 -0.092 -1.641", "H 1.811 3.058 3.397", "H 0.846 -4.524 0.863", "H -1.513 1.622 -2.550", "H -1.891 1.850 -0.447", "H -2.986 2.060 -2.313", "H -1.740 2.907 0.765", "H -0.693 1.632 0.742", "H 2.341 3.703 2.106", "H 1.898 -1.580 2.276"], "intermediate 3": ["O 2.148 -0.973 1.404", "Si 1.648 0.154 0.286", "O 0.995 1.691 0.784", "F 3.157 0.922 0.260", "O 1.659 -0.210 -1.312", "Si 2.658 -0.069 -2.616", "O -2.267 -1.454 0.674", "P -1.039 -1.286 -0.251", "O -0.491 -2.677 -0.631", "O -1.460 -0.674 -1.616", "O -0.019 -0.427 0.490", "O 1.233 -3.538 0.991", "O -2.457 1.733 -1.488", "O -1.375 2.326 0.916", "O -2.731 0.372 2.338", "H 1.631 -2.676 1.268", "H 1.588 2.460 0.837", "H 1.958 -0.686 -3.766", "H 3.936 -0.780 -2.373", "H 2.933 1.358 -2.910", "H -2.455 -0.706 1.384", "H 0.186 -3.101 0.046", "H -1.872 0.251 -1.591", "H -2.253 1.151 1.968", "H 0.845 -3.919 1.795", "H -2.171 2.301 -2.224", "H -1.799 2.198 0.025", "H -3.429 1.755 -1.506", "H -1.480 3.264 1.145", "H -0.053 1.970 0.845", "H -2.314 0.191 3.196", "H 3.089 -0.922 1.634"], "saddle 5": ["O -0.187 3.086 -1.258", "Si 0.013 1.449 -1.120", "O 1.331 0.760 -0.340", "F 0.754 1.315 -2.630", "O -0.807 1.583 0.515", "Si -0.910 2.879 1.571", "O -1.568 -2.130 -1.350", "P -2.039 -0.773 -0.934", "O -3.537 -0.523 -1.384", "O -2.009 -0.483 0.578", "O -1.185 0.357 -1.611", "O -0.043 -1.871 1.918", "O 0.669 -2.850 -0.424", "O 2.552 -1.366 -1.509", "O 1.508 0.165 2.046", "H 0.193 3.481 -2.057", "H 1.453 0.452 1.012", "H -1.352 2.304 2.862", "H -1.901 3.870 1.101", "H 0.423 3.501 1.714", "H -0.226 -2.584 -0.883", "H -3.757 -0.827 -2.282", "H -1.443 0.584 0.706", "H 1.412 -2.296 -0.833", "H -0.884 -1.471 1.587", "H 1.897 0.148 -0.870", "H 2.555 -1.425 -2.480", "H 0.539 -2.558 0.531", "H 3.456 -1.594 -1.235", "H -0.267 -2.429 2.681", "H 2.428 -0.078 2.256", "H 0.932 -0.677 2.124"]}, "run_times": ["search by a learned potential (OrbMol-v2) plus a model of solvation (32 atoms): 819 s on 32 vCPUs (AMD EPYC).", "convergence of saddles, with the descents to their ends, by B3LYP-D4 in C-PCM water, in PySCF, 9 runs (32 atoms): 453 to 1,088 s each on 16 vCPUs (AMD EPYC, Intel Xeon).", "relaxation of the lowest candidates by B3LYP-D4 in C-PCM water, in PySCF, 7 runs (32 atoms): 157 to 992 s each on 16 vCPUs (AMD EPYC, Intel Xeon).", "vibrations by B3LYP-D4 in C-PCM water, in PySCF, 11 runs (32 atoms): 915 to 1,621 s each on 32 vCPUs (AMD EPYC, Intel Xeon).", "def2-TZVPD single points in PySCF, in four functionals in SMD water, and in ωB97M-V also in C-PCM and a vacuum, 15 runs (32 atoms): 836 to 1,329 s each on 8 vCPUs (AMD EPYC, Intel Xeon).", "search by a learned potential (OrbMol-v2) plus a model of solvation, 4 runs (11 to 21 atoms): 97 to 1,065 s each on 16 vCPUs (AMD EPYC, Intel Xeon).", "relaxation of the lowest candidates by B3LYP-D4 in C-PCM water, in PySCF, 4 runs (6 to 13 atoms): 17 to 359 s each on 4 vCPUs (AMD EPYC).", "vibrations by B3LYP-D4 in C-PCM water, in PySCF, 3 runs (6 to 11 atoms): 21 to 245 s each on 4 vCPUs (AMD EPYC).", "relaxation of the lowest candidates by B3LYP-D4 in C-PCM water, in PySCF, 2 runs (21 atoms): 169 to 338 s each on 8 vCPUs (AMD EPYC).", "vibrations by B3LYP-D4 in C-PCM water, in PySCF, 3 runs (13 to 21 atoms): 157 to 357 s each on 16 vCPUs (AMD EPYC, Intel Xeon).", "def2-TZVPD single points in PySCF, in four functionals in SMD water, and in ωB97M-V also in C-PCM and a vacuum, 6 runs (6 to 21 atoms): 39 to 501 s each on 4 vCPUs (AMD EPYC, Intel Xeon).", "search by a learned potential (OrbMol-v2) plus a model of solvation, 2 runs (6 to 8 atoms): 18 to 161 s each on 4 vCPUs (AMD EPYC)."]}